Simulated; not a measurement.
{"formula": "Ca2Pt4GeSb3", "space_group": "P-4m2", "property": "Bader charges", "method": {"name": "r²SCAN, with Bader's analysis of the density", "program": "our DFT code", "known_error": "In our tests on over 100 crystals, our DFT code's and VASP's mean charges of an element differed by 0.01 e in the median, and by about 0.3 e at most, in perchlorates, where our DFT code's match a calculation with all the electrons."}, "notes": ["Sites are numbered by element in the order of the structure's list, and are given only where an element's atoms differ by 0.05 e or more.", "A Bader charge is not an oxidation state: in a salt it's usually smaller, and in an alloy it also counts how the atoms share the space.", "Our own script averages the atoms' charges, and gives any maximum of the density on a bond between two like atoms of a non-metal or metalloid to those atoms.", "Electrons between the atoms, as in an electride, count as an atom's unless the density has a maximum there.", "The values leave out spin–orbit coupling."], "structure": {"cell": {"a": 4.535, "c": 10.55}, "sites": [["Ca", "2g", 0, 0.5, 0.2462], ["Pt", "1a", 0, 0, 0], ["Pt", "1b", 0.5, 0.5, 0], ["Pt", "2g", 0, 0.5, 0.6214], ["Ge", "1c", 0.5, 0.5, 0.5], ["Sb", "1d", 0, 0, 0.5], ["Sb", "2g", 0, 0.5, 0.8669]], "relaxed_in": "r²SCAN", "starting_structure": "a calculated one from the Alexandria database"}, "values": {"mean_charges_e": {"Ca": 1.47, "Pt": -1.09, "Ge": 0.28, "Sb": 0.38}, "charges_of_unlike_sites_e": {"Pt1": -0.92, "Pt2": -0.92, "Pt3": -1.26, "Sb1": 0.45, "Sb2": 0.34}, "mean_basin_volumes_Å3": {"Ca": 14.7, "Pt": 25.5, "Ge": 18.3, "Sb": 22.4}}, "ground_state": {"method": "r²SCAN", "program": "our DFT code", "energy_above_hull_meV_per_atom": 90, "magnetic_order": "none"}, "run_times": {"this_property": ["Our DFT code, r²SCAN single point with Bader charges (10 atoms, 384 k-points): 53 s on 4 vCPUs (Intel Xeon)."]}}